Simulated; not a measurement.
{"material": "Two layers of GaSe-type AlTe, parallel", "series": ["Two layers of GaSe-type AlTe, parallel: the biaxial strain changes", "Two layers of GaSe-type AlTe, parallel: the vertical pressure changes", "One layer on GaSe-type AlTe, parallel, on a common lattice: the upper layer changes", "GaSe-type AlTe on one layer, parallel, on a common lattice: the lower layer changes", "Bilayers of one compound, of GaSe's type, in which one layer is the mirror image of the other: the compound changes"], "method": "Plane-wave PAW DFT in VASP, with static nuclei and a dipole correction, for a free-standing stack. It's relaxed in r²SCAN+rVV10 at 380 eV and 12×12 k-points, and again in each of rev-vdW-DF2, optB86b-vdW and LDA, on that method's own lattice. The lattice is the lone layer's. HSE06-D3(BJ) gives single points on the r²SCAN+rVV10 structures, at 350 eV and 6×6 k-points. Levels are generalised Kohn–Sham ones, on the mesh and the lines of symmetry, or for HSE06 on its mesh and at the main method's edges and valleys. Spin–orbit coupling is left out unless it's named, and starts with spin were tried in r²SCAN+rVV10. Each layer's type of structure is assumed, and it may never have been made in that form. The whole upper layer is shifted along the cell's long diagonal, and at each shift only its mean place in the plane is held. Each stacking keeps its symmetry, which in the hollows is threefold. Barriers and stresses are read from a Fourier series through those energies and slopes. Real bilayers switch by moving their walls, so the barrier gives no coercive field. The FFT grids are set by hand, so that compared runs share them, and VASP warns wherever one is under its accurate size.", "definitions": "In the eclipsed stacking the facing anions lie over each other, and the hollow ones are a third and two thirds of the cell's long diagonal from it. A stacking's letters are its planes' sites from the bottom, with capitals for the anions and a space between layers. Two layers are parallel if the sites run the same way from the first plane of each to its second. The binding energy is against the layers alone on the same lattice, per area of one interface, and a spacing is between the facing planes of atoms. The potential's step is the electrostatic potential in the vacuum above less that below, and so is positive where the dipole points up. An electron's vacuum level is that much higher below than above. The polarisation is the dipole per area, which is ε₀ times the step. The moved electrons are those that cross the middle of a gap as the layers are put together.", "known_errors": ["Against measurements, r²SCAN+rVV10's mean absolute error, as a share of their mean, is 16% for the steps of BN's and four dichalcogenides' parallel stacks of 2 to 6 layers (chiefly Wang et al., arXiv:2108.07659, and Cao et al., arXiv:2407.20303; 14 values, mostly too low; 18% in changes between like cases, with 13 of 16 the right way; mark met); 2.8% for a BN bilayer's steps up to 1.7 GPa (arXiv:2609.30491; 5 values, mostly too high; 13% in changes between like cases, with 10 of 10 the right way; mark met); 6% for the splittings at K between the layers of WSe₂ (2 values; 36% in changes between like cases, with 1 of 1 the right way; mark met); 7% for bilayers' shear modes (10 values, mostly too low; 29% in changes between like cases, with 4 of 4 the right way; mark met); 6% for their breathing modes (7 values, mostly too low; 48% in changes between like cases, with 5 of 5 the right way; mark met); 51% for a shear wall's width in WS₂ (Weston et al., arXiv:1911.12664, who don't define it; 1 value, too high; mark missed); 0.3% for hexagonal layers' lattice constants, against their bulk crystals' (11 values, mostly too high; 2.2% in changes between like cases, with 53 of 53 the right way; mark met); 1.6% for the distances between layers' middles, against their bulk crystals' (13 values, mostly too high; 3.4% in changes between like cases, with 67 of 67 the right way; mark met). The marks are our own, and were set beforehand.", "Barriers and binding energies weren't checked against measurements. In an early sample of these bilayers, the bridge's energy differs from the RPA's by 6% (40 cases, and 30% at worst) in r²SCAN+rVV10, and by 77% (40 cases, mostly above, and 124% at worst) in HSE06-D3(BJ). Neither the RPA nor HSE06-D3(BJ) has its own spacings, on which that energy depends steeply.", "The LDA has no long-range dispersion. Its binding energies in an early sample of bilayers differ from r²SCAN+rVV10's by 34% (144 cases, mostly below, and 50% at worst).", "In an early sample, Quantum ESPRESSO differs from VASP by 7% (47 cases, mostly below, and at worst −9.9 against +1.9 mV) in the step, and 11% (56 cases, mostly below, and 18% at worst) in the bridge's energy. Each such percentage is the sum of the differences' sizes over the sum of the values'. A later case can differ by more than the sample's worst.", "A Janus layer's own step differs between the codes through Quantum ESPRESSO's potentials, which were made for PBE. In one MoSSe layer its step is 11% under VASP's with PseudoDojo's and 5% over with SG15's, while harder potentials move VASP's by under 2%.", "Band edges and gaps weren't checked against measurements. These methods' gaps, HSE06's included, are usually under a free layer's quasiparticle gap."], "layers_from_the_bottom": [{"layer": "GaSe-type AlTe", "structure": "of GaSe's type", "r²SCAN+rVV10": {"own_lattice_constant_A": 4.077, "strain_percent": 0.0, "size_of_its_own_step_V": 0.0}}], "symmetry": "The two hollow stackings are each other's mirror images, with the same energy and opposite dipoles. So only the first is listed, and the bridge and the eclipsed stacking have no vertical dipole.", "lattice_constant_A": {"r²SCAN+rVV10": 4.077, "rev-vdW-DF2": 4.087, "optB86b-vdW": 4.08, "LDA": 4.025}, "binding_energy_in_the_lower_hollow_meV_per_A2": {"r²SCAN+rVV10": 13.61, "LDA": 8.99}, "stackings": {"first hollow": {"sites": "AbbA BccB", "spacing_A": {"r²SCAN+rVV10": 3.611, "rev-vdW-DF2": 3.473, "optB86b-vdW": 3.474, "LDA": 3.351}, "potential's_step_mV": {"r²SCAN+rVV10": -19.1, "rev-vdW-DF2": -26.3, "optB86b-vdW": -25.4, "LDA": -28.9, "HSE06-D3(BJ)": -19.1}, "upward_force_left_on_the_upper_layer_eV_per_A_per_cell": {"HSE06-D3(BJ)": -0.108}, "electrons_moved_up_1e12_per_cm2": {"r²SCAN+rVV10": [0.69]}, "rise_of_the_mean_potential_at_the_atoms_between_the_layers_mV": {"r²SCAN+rVV10": -21.4, "rev-vdW-DF2": -28.9, "rev-vdW-DF2 with spin–orbit coupling": -28.7, "optB86b-vdW": -27.9, "LDA": -33.0, "HSE06": -20.5}, "shear_mode_of_rigid_layers_per_cm": {"r²SCAN+rVV10": 12.6, "optB86b-vdW": 13.7, "LDA": 14.5}, "breathing_mode_of_rigid_layers_per_cm": {"r²SCAN+rVV10": 23.0, "rev-vdW-DF2": 24.5, "optB86b-vdW": 24.5, "LDA": 24.8}, "gap_eV": {"r²SCAN+rVV10": 1.652, "rev-vdW-DF2": 1.407, "rev-vdW-DF2 with spin–orbit coupling": 1.325, "optB86b-vdW": 1.431, "LDA": 1.26, "HSE06": 2.0}, "valence_and_conduction_edges_against_the_vacuum_above_eV": {"r²SCAN+rVV10": [-5.253, -3.601], "rev-vdW-DF2": [-5.229, -3.823], "rev-vdW-DF2 with spin–orbit coupling": [-5.148, -3.822], "optB86b-vdW": [-5.2, -3.768], "LDA": [-5.175, -3.916], "HSE06": [-5.476, -3.477]}, "their_places": {"r²SCAN+rVV10": ["0.12 of the way from Γ to K, with 49% and 51% on the layers from the bottom", "M, with 52% and 48% on the layers from the bottom"], "rev-vdW-DF2 with spin–orbit coupling": ["0.12 of the way from Γ to K, with 48% and 52% on the layers from the bottom", "M, with 57% and 43% on the layers from the bottom"], "HSE06": ["0.12 of the way from Γ to K, with 49% and 51% on the layers from the bottom", "M, with 54% and 46% on the layers from the bottom"]}}, "bridge": {"sites": "midway between the hollows", "energy_over_the_first_hollow_meV_per_cell": {"r²SCAN+rVV10": 15.94, "LDA": 18.89, "HSE06-D3(BJ)": 28.04}, "spacing_A": {"r²SCAN+rVV10": 3.751, "LDA": 3.508}, "upward_force_left_on_the_upper_layer_eV_per_A_per_cell": {"HSE06-D3(BJ)": -0.104}}, "eclipsed": {"sites": "AbbA AbbA", "energy_over_the_first_hollow_meV_per_cell": {"r²SCAN+rVV10": 74.58, "LDA": 71.05, "HSE06-D3(BJ)": 129.74}, "spacing_A": {"r²SCAN+rVV10": 4.355, "rev-vdW-DF2": 4.216, "optB86b-vdW": 4.206, "LDA": 4.178}, "upward_force_left_on_the_upper_layer_eV_per_A_per_cell": {"HSE06-D3(BJ)": -0.084}}}, "sliding_between_the_hollows": {"change_in_the_step_from_the_first_to_the_second_mV": {"r²SCAN+rVV10": 38.3, "rev-vdW-DF2": 52.7, "optB86b-vdW": 50.9, "LDA": 57.7, "HSE06-D3(BJ)": 38.2}, "half_the_change_in_polarisation_pC_per_m": {"r²SCAN+rVV10": 0.169, "rev-vdW-DF2": 0.233, "optB86b-vdW": 0.225, "LDA": 0.255, "HSE06-D3(BJ)": 0.169}, "methods_agree_on_that_change's_sign": "yes", "barrier_from_the_lower_hollow_meV_per_cell": {"r²SCAN+rVV10": 15.94, "LDA": 18.89}, "barrier_from_the_lower_hollow_meV_per_A2": {"r²SCAN+rVV10": 1.107, "LDA": 1.346}, "largest_shear_stress_out_of_the_lower_hollow_MPa": {"r²SCAN+rVV10": 239.0, "LDA": 296.0}}, "lone_wall_between_opposite_domains": {"model": "These are worked out from each method's sliding curve and the layer's stiffness, by the continuum Frenkel–Kontorova model of two flat sheets that share the strain, and not from a cell with a wall in it. A shear wall runs along the slip, and a tensile one across it. The width is the slip over its steepest gradient.", "layer's_C11_and_C12_N_per_m": {"r²SCAN+rVV10": [66.3, 15.8], "rev-vdW-DF2": [59.9, 14.0], "optB86b-vdW": [60.4, 14.3], "LDA": [62.0, 15.0]}, "shear_wall's_energy_eV_per_nm": {"r²SCAN+rVV10": 0.658, "optB86b-vdW": 0.676, "LDA": 0.696}, "shear_wall's_width_nm": {"r²SCAN+rVV10": 4.44, "optB86b-vdW": 3.95, "LDA": 3.84}, "tensile_wall's_energy_eV_per_nm": {"r²SCAN+rVV10": 1.065, "optB86b-vdW": 1.093, "LDA": 1.131}, "tensile_wall's_width_nm": {"r²SCAN+rVV10": 7.2, "optB86b-vdW": 6.39, "LDA": 6.23}}, "r²SCAN+rVV10_along_the_long_diagonal": {"shift_from_the_eclipsed_stacking_A": [0.0, 1.177, 2.354, 2.943, 3.531], "energy_meV_per_cell": [74.58, 47.09, 0.0, 9.13, 15.94], "spacing_A": [4.355, 4.042, 3.611, 3.675, 3.751], "potential's_step_mV": [0.0, -2.7, -19.1, -12.3, 0.0]}, "r²SCAN+rVV10_structure_in_the_first_hollow": {"cell_A": [[3.5312, -2.0387, 0.0], [3.5312, 2.0387, 0.0], [0.0, 0.0, 28.0]], "fractional_positions": {"Te": "0.0000 0.0000 0.2533; 0.0000 0.0000 0.4355; 0.3333 0.3333 0.5645; 0.3333 0.3333 0.7467", "Al": "0.3333 0.3333 0.2987; 0.3333 0.3333 0.3901; 0.6667 0.6667 0.6099; 0.6667 0.6667 0.7013"}}, "run_times": ["r²SCAN+rVV10 relaxation in VASP, 3 runs (4 atoms): 98 to 264 s each on 8 vCPUs (AMD EPYC).", "r²SCAN+rVV10 relaxation in VASP, 4 runs (4 to 8 atoms): 224 to 451 s each on 16 vCPUs (AMD EPYC, Intel Xeon).", "r²SCAN+rVV10 relaxation in VASP, 4 runs (8 atoms): 301 to 669 s each on 32 vCPUs (AMD EPYC, Intel Xeon).", "r²SCAN+rVV10 single point and bands in VASP (8 atoms): 148 s on 32 vCPUs (AMD EPYC).", "r²SCAN+rVV10 single points in VASP (8 atoms): 601 s on 16 vCPUs (AMD EPYC).", "rev-vdW-DF2 relaxation in VASP, 6 runs (4 to 8 atoms): 54 to 240 s each on 8 vCPUs (AMD EPYC, Intel Xeon).", "rev-vdW-DF2 relaxation in VASP, 3 runs (8 atoms): 167 to 247 s each on 16 vCPUs (AMD EPYC, Intel Xeon).", "rev-vdW-DF2 single point and bands in VASP (8 atoms): 89 s on 16 vCPUs (AMD EPYC).", "rev-vdW-DF2 single point and bands with spin–orbit coupling in VASP (8 atoms): 367 s on 32 vCPUs (AMD EPYC).", "rev-vdW-DF2 single points in VASP (8 atoms): 246 s on 8 vCPUs (AMD EPYC).", "optB86b-vdW relaxation in VASP, 6 runs (4 to 8 atoms): 59 to 281 s each on 8 vCPUs (AMD EPYC, Intel Xeon).", "optB86b-vdW relaxation in VASP, 3 runs (8 atoms): 190 to 261 s each on 16 vCPUs (AMD EPYC).", "optB86b-vdW single point and bands in VASP (8 atoms): 97 s on 16 vCPUs (AMD EPYC).", "optB86b-vdW single points in VASP (8 atoms): 347 s on 8 vCPUs (Intel Xeon).", "LDA relaxation in VASP, 6 runs (4 to 8 atoms): 32 to 158 s each on 8 vCPUs (AMD EPYC, Intel Xeon).", "LDA relaxation in VASP, 3 runs (8 atoms): 117 to 153 s each on 16 vCPUs (AMD EPYC).", "LDA single point and bands in VASP (8 atoms): 53 s on 16 vCPUs (AMD EPYC).", "LDA single points in VASP (8 atoms): 435 s on 8 vCPUs (AMD EPYC).", "HSE06-D3(BJ) single point in VASP, 3 runs (8 atoms): 205 to 430 s each on 32 vCPUs (AMD EPYC).", "r²SCAN+rVV10 single points with spin in VASP (8 atoms): 595 s on 16 vCPUs (Intel Xeon).", "r²SCAN+rVV10 single points of the layers, together and alone, in VASP (8 atoms): 212 s on 16 vCPUs (AMD EPYC)."]}